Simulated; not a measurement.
{"series": "AlN with 13 Sc on cation sites, in a cell of 48 formula units, as a film", "what_changes": "the strain", "about": "These values are gathered from the members' own records, and the series may have further members that aren't given here. A pair of members is compared in the methods that have both. The methods disagree on it if two put it in opposite orders, each by more than any stated margin, and it's otherwise too close to tell if one is within that margin. Signs are counted likewise. A percentage is null where the mean size is within the margin. Agreement between methods doesn't show that they're right.", "quantities": [{"quantity": "the wurtzite phase's gap, in eV", "methods_and_checks": ["DFT, from structures that the learned potential PET-MAD proposed. Each semilocal functional has its own relaxations, and any other method is a single point on those of r²SCAN+rVV10. A film is a bulk cell, strained from its own composition's stress-free wurtzite phase. The gap counts a defect's level. The nearest checks against measurements follow. The HSE06 gap, against AlScN, AlBN, AlYN and ZnMgO films: 12% off on 13 values (mark 10%); the changes are 39% off; 7 of 8 go the right way. This missed our marks."], "members": [{"member": "-1%", "r²SCAN+rVV10": 4.03, "r²SCAN": 4.05, "PBEsol": 3.59, "LDA": 3.57, "HSE06": 4.93}, {"member": "0%", "r²SCAN+rVV10": 3.92, "r²SCAN": 3.95, "PBEsol": 3.42, "LDA": 3.38, "HSE06": 4.8}, {"member": "1%", "r²SCAN+rVV10": 3.69, "r²SCAN": 3.74, "PBEsol": 3.18, "LDA": 3.14, "HSE06": 4.57}], "agreement": {"margin": 0.03, "all methods": {"on_each_member's_sign": {"agree": 3, "disagree": 0}, "on_each_pair's_order": {"agree": 3, "disagree": 0}}, "r²SCAN against r²SCAN+rVV10": {"on_each_member's_sign": {"agree": 3, "disagree": 0}, "on_each_pair's_order": {"agree": 3, "disagree": 0}, "mean_difference": 0.0333, "mean_absolute_difference_as_percent_of_the_mean_size": 0.9, "mean_absolute_difference_in_changes_between_members_as_percent_of_their_mean_size": 8.8}, "PBEsol against r²SCAN+rVV10": {"on_each_member's_sign": {"agree": 3, "disagree": 0}, "on_each_pair's_order": {"agree": 3, "disagree": 0}, "mean_difference": -0.483, "mean_absolute_difference_as_percent_of_the_mean_size": 12.5, "mean_absolute_difference_in_changes_between_members_as_percent_of_their_mean_size": 20.6}, "LDA against r²SCAN+rVV10": {"on_each_member's_sign": {"agree": 3, "disagree": 0}, "on_each_pair's_order": {"agree": 3, "disagree": 0}, "mean_difference": -0.517, "mean_absolute_difference_as_percent_of_the_mean_size": 13.3, "mean_absolute_difference_in_changes_between_members_as_percent_of_their_mean_size": 26.5}, "HSE06 against r²SCAN+rVV10": {"on_each_member's_sign": {"agree": 3, "disagree": 0}, "on_each_pair's_order": {"agree": 3, "disagree": 0}, "mean_difference": 0.887, "mean_absolute_difference_as_percent_of_the_mean_size": 22.9, "mean_absolute_difference_in_changes_between_members_as_percent_of_their_mean_size": 5.9}}}, {"quantity": "the barrier to uniform reversal by the layered hexagonal structure, in meV per formula unit", "methods_and_checks": ["DFT, from structures that the learned potential PET-MAD proposed. Each semilocal functional has its own relaxations, and any other method is a single point on those of r²SCAN+rVV10. A film is a bulk cell, strained from its own composition's stress-free wurtzite phase. A barrier is its top over the starting state, so it leaves out the larger climb from any lower structure on the way. Barriers have no measured values. The nearest checks against measurements follow, for r²SCAN+rVV10. The steepest slope of a uniform reversal's energy against its polarisation, in stress-free cells, against alloy films' coercive fields: 4.0 times as large on 9 values (mark 50%). This missed our marks. In clamped AlScN it's 6 times. Films switch by nuclei and moving walls. That slope's relative changes, against those of coercive fields: the changes are 39% off; 12 of 14 go the right way. This met our marks."], "members": [{"member": "-1%", "r²SCAN+rVV10": 348.3, "r²SCAN": 357.1, "PBEsol": 303.5, "LDA": 301.5, "HSE06": 345.3}, {"member": "0%", "r²SCAN+rVV10": 273.6, "r²SCAN": 283.3, "PBEsol": 231.1, "LDA": 226.5, "HSE06": 271.6}, {"member": "1%", "r²SCAN+rVV10": 206.5, "r²SCAN": 216.9, "PBEsol": 166.7, "LDA": 160.2, "HSE06": 205.4}], "agreement": {"margin": 2.0, "all methods": {"on_each_member's_sign": {"agree": 3, "disagree": 0}, "on_each_pair's_order": {"agree": 3, "disagree": 0}}, "r²SCAN against r²SCAN+rVV10": {"on_each_member's_sign": {"agree": 3, "disagree": 0}, "on_each_pair's_order": {"agree": 3, "disagree": 0}, "mean_difference": 9.63, "mean_absolute_difference_as_percent_of_the_mean_size": 3.5, "mean_absolute_difference_in_changes_between_members_as_percent_of_their_mean_size": 1.1}, "PBEsol against r²SCAN+rVV10": {"on_each_member's_sign": {"agree": 3, "disagree": 0}, "on_each_pair's_order": {"agree": 3, "disagree": 0}, "mean_difference": -42.4, "mean_absolute_difference_as_percent_of_the_mean_size": 15.3, "mean_absolute_difference_in_changes_between_members_as_percent_of_their_mean_size": 3.5}, "LDA against r²SCAN+rVV10": {"on_each_member's_sign": {"agree": 3, "disagree": 0}, "on_each_pair's_order": {"agree": 3, "disagree": 0}, "mean_difference": -46.7, "mean_absolute_difference_as_percent_of_the_mean_size": 16.9, "mean_absolute_difference_in_changes_between_members_as_percent_of_their_mean_size": 0.6}, "HSE06 against r²SCAN+rVV10": {"on_each_member's_sign": {"agree": 3, "disagree": 0}, "on_each_pair's_order": {"agree": 3, "disagree": 0}, "mean_difference": -2.03, "mean_absolute_difference_as_percent_of_the_mean_size": 0.7, "mean_absolute_difference_in_changes_between_members_as_percent_of_their_mean_size": 1.3}}}, {"quantity": "the barrier on the lowest free path found, in meV per formula unit", "methods_and_checks": ["DFT, from structures that the learned potential PET-MAD proposed. Each semilocal functional has its own relaxations, and any other method is a single point on those of r²SCAN+rVV10. A film is a bulk cell, strained from its own composition's stress-free wurtzite phase. A barrier is its top over the starting state, so it leaves out the larger climb from any lower structure on the way. On a free path the rows of atoms needn't reverse in step, so its barrier depends on the cell's size. The main method is r²SCAN+rVV10. The other methods have only the saddle that is highest in the main one. Barriers have no measured values. The nearest checks against measurements follow, for r²SCAN+rVV10. The steepest slope of a uniform reversal's energy against its polarisation, in stress-free cells, against alloy films' coercive fields: 4.0 times as large on 9 values (mark 50%). This missed our marks. In clamped AlScN it's 6 times. Films switch by nuclei and moving walls. That slope's relative changes, against those of coercive fields: the changes are 39% off; 12 of 14 go the right way. This met our marks."], "members": [{"member": "-1%", "r²SCAN+rVV10": 81.8, "r²SCAN": 78.7, "PBEsol": 78.2, "LDA": 81.3, "HSE06": 77.9}, {"member": "0%", "r²SCAN+rVV10": 74.7, "r²SCAN": 71.7, "PBEsol": 71.8, "LDA": 74.7, "HSE06": 70.9}, {"member": "1%", "r²SCAN+rVV10": 65.8, "r²SCAN": 64.1, "PBEsol": 62.0, "LDA": 63.4, "HSE06": 63.3}], "agreement": {"margin": 2.0, "all methods": {"on_each_member's_sign": {"agree": 3, "disagree": 0}, "on_each_pair's_order": {"agree": 3, "disagree": 0}}, "r²SCAN against r²SCAN+rVV10": {"on_each_member's_sign": {"agree": 3, "disagree": 0}, "on_each_pair's_order": {"agree": 3, "disagree": 0}, "mean_difference": -2.6, "mean_absolute_difference_as_percent_of_the_mean_size": 3.5, "mean_absolute_difference_in_changes_between_members_as_percent_of_their_mean_size": 8.7}, "PBEsol against r²SCAN+rVV10": {"on_each_member's_sign": {"agree": 3, "disagree": 0}, "on_each_pair's_order": {"agree": 3, "disagree": 0}, "mean_difference": -3.43, "mean_absolute_difference_as_percent_of_the_mean_size": 4.6, "mean_absolute_difference_in_changes_between_members_as_percent_of_their_mean_size": 5.6}, "LDA against r²SCAN+rVV10": {"on_each_member's_sign": {"agree": 3, "disagree": 0}, "on_each_pair's_order": {"agree": 3, "disagree": 0}, "mean_difference": -0.967, "mean_absolute_difference_as_percent_of_the_mean_size": 1.3, "mean_absolute_difference_in_changes_between_members_as_percent_of_their_mean_size": 15.0}, "HSE06 against r²SCAN+rVV10": {"on_each_member's_sign": {"agree": 3, "disagree": 0}, "on_each_pair's_order": {"agree": 3, "disagree": 0}, "mean_difference": -3.4, "mean_absolute_difference_as_percent_of_the_mean_size": 4.6, "mean_absolute_difference_in_changes_between_members_as_percent_of_their_mean_size": 8.7}}}, {"quantity": "the polarisation that reverses by the layered hexagonal structure, in μC/cm²", "methods_and_checks": ["DFT, from structures that the learned potential PET-MAD proposed. Each semilocal functional has its own relaxations, and any other method is a single point on those of r²SCAN+rVV10. A film is a bulk cell, strained from its own composition's stress-free wurtzite phase. The nearest checks against measurements follow, for r²SCAN+rVV10. The polarisation, against the remanent one of AlScN, AlBN, AlYN, AlGdN, GaScN and ZnMgO films: 7% off on 15 values (mark 10%); the changes are 37% off; 6 of 6 go the right way. This met our marks."], "members": [{"member": "-1%", "r²SCAN+rVV10": 122.2, "r²SCAN": 122.3, "PBEsol": 121.1, "LDA": 122.4}, {"member": "0%", "r²SCAN+rVV10": 116.1, "r²SCAN": 116.5, "PBEsol": 114.7, "LDA": 115.6}, {"member": "1%", "r²SCAN+rVV10": 109.7, "r²SCAN": 110.3, "PBEsol": 107.7, "LDA": 108.2}], "agreement": {"margin": 0.3, "all methods": {"on_each_member's_sign": {"agree": 3, "disagree": 0}, "on_each_pair's_order": {"agree": 3, "disagree": 0}}, "r²SCAN against r²SCAN+rVV10": {"on_each_member's_sign": {"agree": 3, "disagree": 0}, "on_each_pair's_order": {"agree": 3, "disagree": 0}, "mean_difference": 0.367, "mean_absolute_difference_as_percent_of_the_mean_size": 0.3, "mean_absolute_difference_in_changes_between_members_as_percent_of_their_mean_size": 4.0}, "PBEsol against r²SCAN+rVV10": {"on_each_member's_sign": {"agree": 3, "disagree": 0}, "on_each_pair's_order": {"agree": 3, "disagree": 0}, "mean_difference": -1.5, "mean_absolute_difference_as_percent_of_the_mean_size": 1.3, "mean_absolute_difference_in_changes_between_members_as_percent_of_their_mean_size": 7.2}, "LDA against r²SCAN+rVV10": {"on_each_member's_sign": {"agree": 3, "disagree": 0}, "on_each_pair's_order": {"agree": 3, "disagree": 0}, "mean_difference": -0.6, "mean_absolute_difference_as_percent_of_the_mean_size": 0.6, "mean_absolute_difference_in_changes_between_members_as_percent_of_their_mean_size": 13.6}}}]}